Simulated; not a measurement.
{"formula": "KAgO", "space_group": "I4/mmm", "property": "point defect", "of": {"defect": "Ag vacancy"}, "method": {"name": "r²SCAN supercell at one k-point, searched from several starting structures in PBEsol, corrected for its size, and set against HSE06's band edges", "program": "VASP 6.6.1, with our DFT code for the band edges and the permittivity, and pydefect 0.10.1 for the correction", "known_error": "This sort of defect wasn't checked systematically, but donors' levels deeper than 0.1 eV were 0.4 eV from measured ones on average, and anion vacancies' 0.6 eV, and localised holes were up to 0.8 eV too deep; formation energies were 0.5 eV off for Schottky and Frenkel pairs, nearly all in halides, and a like calculation of neutral oxygen vacancies was 0.8 eV off."}, "notes": ["Charges from +3 to −1 were calculated, in a supercell of 48 atoms whose images lie 10.9 Å apart. There, at one mean-value k-point, away from Γ, VASP relaxed 14 defect structures with PBEsol, and then, with r²SCAN, the best at each charge that the defect held. A relaxation stops, often at its first step in the second functional, once it is predicted to gain under 4 meV more in the first or 8 meV in the second, and that gain is counted. One that runs out of steps may have up to 50 meV left. The size correction (after Kumagai and Oba) uses a static permittivity of 5.0 to 6.3 by axis.", "The remaining notes are on the crystal's structure and ground state.", "r²SCAN puts Cu's and Ag's filled d levels too high, so such a compound's gap is typically 0.8 to 1.5 eV too narrow, and can close."], "caution": "Some of these results are doubtful; see the notes after them.", "structure": {"cell": {"a": 9.837, "c": 5.447}, "sites": [["K", "8i", 0.3213, 0, 0], ["Ag", "8h", 0.3513, 0.3513, 0], ["O", "8j", 0.2049, 0.5, 0]], "relaxed_in": "r²SCAN", "starting_structure": "a measured one from the Crystallography Open Database"}, "values": {"host_band_gap_eV": 2.94, "stable_charges": [1, 0, -1], "transition_levels": [{"charges": "+1/0", "above_valence_band_eV": null, "below_conduction_band_eV": null}, {"charges": "0/-1", "above_valence_band_eV": 1.39, "below_conduction_band_eV": 1.55, "kind": "hole localised at the defect"}], "formation_energy_with_fermi_level_at_valence_band_top_eV": {"+1": 1.1, "0": 1.31, "-1": 2.7}, "formation_energy_with_fermi_level_in_mid_gap_eV": 1.23, "growth_for_these_energies": {"favours_the_defect": "most", "chemical_potentials_from_elements_at_0_K_eV": {"Ag": -0.23}, "in_equilibrium_with": ["O₂ gas at 1000 K and 1 bar", "solid K₃AgO₂ from the Materials Project"]}, "opposite_growth": {"chemical_potentials_from_elements_at_0_K_eV": {"Ag": 0.0}, "in_equilibrium_with": ["elemental Ag"], "adds_to_formation_energy_eV": 0.23}, "unpaired_electrons": {"+1": 0, "0": 1, "-1": 0}, "capture_of_a_carrier": {"charge_before": 0, "captures": "electron", "zero_phonon_line_eV": 1.55, "relaxation_energy_eV": 0.37, "mean_phonon_energy_meV": 40, "huang_rhys_factor": 9.2, "classical_barrier_to_nonradiative_capture_eV": 0.92, "emission_peak_if_radiative_eV": 1.17, "emission_width_at_300_K_eV": 0.36}}, "ground_state": {"method": "r²SCAN", "program": "our DFT code", "energy_above_hull_meV_per_atom": 0, "magnetic_order": "none"}, "notes_on_the_results": {"notes": ["Aligned by the mean electrostatic potential, HSE06's valence-band top lies 0.75 eV below r²SCAN's, and its conduction-band bottom 0.31 eV above r²SCAN's, whose gap is 1.88 eV with the supercell's settings. Unless it is said below, a deep level stays put while those edges move, so its depth changes by that edge's shift.", "The level (+1/0) isn't settled, since if the localised hole comes out too deep, it comes out too near the valence band. The crossing (+1/−1) doesn't depend on that, and lies 0.80 eV above the valence-band top. At the level (0/−1) the hole is localised on and around one O (one with 1 Ag and 4 K neighbours). Its energy is taken from the orbital that it empties, in the distorted cell with that orbital filled, since r²SCAN would spread it out, and moves with the valence-band top from r²SCAN to HSE06.", "At a charge of −1, its 2 nearest O (at first 2.05 Å away) move about 0.3 Å outwards. At a charge of +1, one O atom nearby moves 1.3 Å towards the site, and then has 1 O at 1.55 Å, while one other O atom moves 1.3 Å towards the site. At a charge of 0 the defect has the localised hole. 51% of its orbital is on one O, with 23% on one Ag nearby. The O's bond to Ag, of 1.99 Å, shortens by 0.04 Å, and its 4 bonds to K, of 2.55 to 2.64 Å, lengthen by between 0.08 and 0.14 Å.", "At a charge of 0 the defect can capture an electron from the conduction-band bottom, which frees 1.55 eV. The atoms then move, by 2.5 amu^½ Å in mass-weighted distance, and give 0.37 eV to phonons, so the emission peaks at 1.17 eV. Of that relaxation, 0.19 eV is the correction for the cell's size, mostly for the ions' polarisation beyond it. The motion and its forces are only those within the cell. By the forces that set off that motion, the phonons' mean energy is 40 meV, and so the Huang–Rhys factor is 9.2. That makes the band 0.29 eV wide at half its height in the cold, and 0.36 eV at 300 K. The two states' parabolas cross 0.92 eV up, which is the classical barrier to capture without light. Any error in HSE06's gap passes into these energies. Stiff modes rule the phonons' mean energy, so the Huang–Rhys factor is a lower bound. In our tests in GaN, this method's emission peaks were 0.15 to 0.9 eV too low.", "These numbers aren't settled, and are only for information. Counted from the valence-band top, the runs put the level (+1/0) at 0.22 eV.", "O₂ is taken as no richer than at 1000 K and 1 bar, and all else is at 0 K. With the Fermi level less than 0.23 eV below the conduction-band bottom its energy is below zero, so it would form until it had pushed the Fermi level back.", "Only the nearest neighbours are listed, so longer bonds may be left out. HSE06 often makes so wide a gap too narrow, by a few tenths of an eV or, in the widest, by over 2 eV, so levels may lie further from one edge or both than is given, and one just inside the true gap may be missed. The edges' error also passes into the formation energies of charged states, and of those with a shallow or localised carrier."]}, "run_times": {"this_property": ["Our DFT code, r²SCAN single point (12 atoms, 45 k-points): 5 s on 4 vCPUs (Intel Xeon).", "Our DFT code, HSE06 single point with band energies (12 atoms, 45 k-points, bands at 2 k-points): 47 s on 16 vCPUs (Intel Xeon).", "Our DFT code, r²SCAN single point with band energies (12 atoms, 81 k-points, bands at 4 k-points): 7 s on 4 vCPUs (Intel Xeon).", "Our DFT code, r²SCAN DFPT Γ-point phonons, permittivity and Born charges with their ground state (12 atoms, 81 k-points, further k-points of its own for the field's response): 36 s on 16 vCPUs (AMD EPYC).", "pydefect, finite-size charge corrections, 19 runs: 2 to 3 s each on 4 vCPUs, summing to 42 s.", "Its runs, timed or not, include those on the perfect crystal, and any on an element, but not those behind its hull of competing phases."]}}